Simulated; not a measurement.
{"formula": "RuS", "space_group": "P4/nmm", "property": "orbital make-up of the electronic states", "method": {"name": "r²SCAN+rVV10, with Löwdin's projections of the states", "program": "our DFT code", "known_error": "In our tests on 61 crystals, our DFT code and VASP agreed within 0.05 eV on a centre and 1 point on a share nine times in ten, but another choice of orbitals often changes a share by 10 to 60% of itself, and typically moves a centre by 0.1 eV, or by 0.3 for an early metal's d and 0.7 for a metal's p."}, "notes": ["Our DFT code projects the states on free atoms' orbitals, made orthogonal by Löwdin's method, and our own script averages over energy, so counts and shares are approximate.", "A shell's centre is the mean energy of the middle 80% of its filled states, over all its element's atoms, and its marks are the means around their 10% and 90% points. Its count includes its share of the bonds, so a formally empty shell has one too.", "Energies are from the Fermi level, and states are counted down to −12 eV, or −17 for S 3p. A shell may have gaps between its marks, so its centre is a mean and needn't be a level. Weight in a distant band can pull a mark far out, and the centre too.", "Densities of states are of both spins, and are converged to about 5%, except beside narrow peaks and in dips. Those at the Fermi level are averaged over about 0.1 eV, so beside a steep edge they take in its tail.", "The rest of the states lies in shells that aren't named, such as most elements' outer s, or in no orbital, as between the atoms. Most metals' empty p shells aren't projected on, so their neighbours' counts and shares take in part of that weight."], "structure": {"origin_choice": 2, "cell": {"a": 3.868, "c": 4.793}, "sites": [["Ru", "2a", 0.75, 0.25, 0], ["S", "2c", 0.25, 0.25, 0.2554]], "relaxed_in": "r²SCAN+rVV10", "starting_structure": "a calculated one from the Alexandria database"}, "values": {"filled_shells": {"Ru 4d": {"electrons_per_atom": 7.2, "centre_eV": -2.95, "lower_mark_eV": -6.4, "upper_mark_eV": -0.9}, "S 3p": {"electrons_per_atom": 4.1, "centre_eV": -5.47, "lower_mark_eV": -7.0, "upper_mark_eV": -2.4}}, "states_at_the_fermi_level_per_eV_per_atom": 0.29, "mean_states_per_eV_per_atom_in_ranges_from_the_fermi_level": {"−1.5 to 0 eV": 0.84, "−0.3 to 0 eV": 0.32, "0 to 0.3 eV": 0.29, "0 to 1.5 eV": 0.32}, "shares_at_the_fermi_level_percent": {"Ru 4d": 71, "S 3p": 23, "the rest": 6}, "states_at_the_fermi_level_per_eV_per_atom_of_its_element": {"Ru 4d": 0.41, "S 3p": 0.14}}, "ground_state": {"method": "r²SCAN+rVV10", "program": "our DFT code", "energy_above_hull_meV_per_atom": 147, "magnetic_order": "none"}, "notes_on_the_results": {"notes": ["Within 1.5 eV of the Fermi level the density of states, per eV and atom and averaged over about 0.1 eV, is highest (1.67) at the lower end of that range. Within 1.5 eV of the Fermi level it is lowest (0.23) at +0.60 eV."]}, "run_times": {"this_property": ["Our DFT code, r²SCAN+rVV10 single point with density of states (4 atoms, 648 k-points, 4,046-point k-mesh for the density of states): 15 s on 4 vCPUs (AMD EPYC)."]}}